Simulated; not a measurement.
{"formula": "RhF3", "space_group": "R-3c", "property": "point defect", "of": {"defect": "Cl on F's site"}, "method": {"name": "r²SCAN supercell at one k-point, searched from several starting structures in PBEsol, relaxed in VASP, given its energies by single points in our DFT code, corrected for its size, and set against HSE06's band edges", "program": "VASP 6.6.1 for the supercells' structures, with our DFT code for their energies, our DFT code for the band edges and the permittivity, and pydefect 0.10.1 for the correction", "known_error": "This sort of defect wasn't checked systematically, but donors' levels deeper than 0.1 eV were 0.4 eV from measured ones on average, and anion vacancies' 0.6 eV, and localised holes were up to 0.8 eV too deep; formation energies were 0.5 eV off for Schottky and Frenkel pairs, nearly all in halides, and a like calculation of neutral oxygen vacancies was 0.8 eV off. All those tests but the oxygen vacancies' had VASP's energies for the supercells, and not our DFT code's. The cells weren't relaxed again in our DFT code, which would usually change the energies only slightly."}, "notes": ["Charges from +2 to −2 were calculated, in a supercell of 64 atoms whose images lie 9.8 Å apart. There, at one mean-value k-point, away from Γ, VASP relaxed 14 defect structures with PBEsol, and then, with r²SCAN, the best at each charge that the defect held. A relaxation stops, often at its first step in the second functional, once it is predicted to gain under 4 meV more in the first or 8 meV in the second, and that gain is counted. One that runs out of steps may have up to 50 meV left. The size correction (after Kumagai and Oba) uses a static permittivity of 6.4 to 7.3 by axis.", "Cl₂ and F₂ are taken as no richer than at 1000 K and 1 bar, and all else is at 0 K.", "The remaining notes are on the crystal's structure and ground state.", "In our tests on compounds of Rh, Ir, Pd, Pt or Au with oxygen or a halogen, the gap in r²SCAN was typically 30 to 50% narrower than HSE06's, which may itself be too wide."], "caution": "Some of these results are doubtful; see the notes after them.", "values": {"host_band_gap_eV": 3.15, "stable_charges": [1, 0], "transition_levels": [{"charges": "+1/0", "above_valence_band_eV": 0.09, "below_conduction_band_eV": 3.05}], "formation_energy_with_fermi_level_at_valence_band_top_eV": {"+1": 0.58, "0": 0.67}, "formation_energy_with_fermi_level_in_mid_gap_eV": 0.67, "growth_for_these_energies": {"favours_the_defect": "most", "chemical_potentials_from_elements_at_0_K_eV": {"Cl": -1.2, "F": -2.42}, "in_equilibrium_with": ["Cl₂ gas at 1000 K and 1 bar", "elemental Rh"]}, "unpaired_electrons": {"+1": 1, "0": 0}}, "structure": {"cell": {"a": 4.884, "c": 13.603}, "sites": [["Rh", "6b", 0, 0, 0], ["F", "18e", 0.3344, 0, 0.25]], "relaxed_in": "r²SCAN", "starting_structure": "a measured one from the Crystallography Open Database"}, "ground_state": {"method": "r²SCAN", "program": "our DFT code", "energy_above_hull_meV_per_atom": 0, "magnetic_order": "none"}, "notes_on_the_results": {"notes": ["Aligned by the mean electrostatic potential, HSE06's valence-band top lies 1.29 eV below r²SCAN's, and its conduction-band bottom 0.55 eV above r²SCAN's, whose gap is 1.31 eV with the supercell's settings. Unless it is said below, a deep level stays put while those edges move, so its depth changes by that edge's shift.", "The formation energies and levels are from single points in our DFT code with r²SCAN, at the same k-point, on the structures that VASP relaxed: the perfect cell's and the defect's at a charge of 0, and also as the trapped hole distorts it. The elements' energies are our DFT code's too, as the chemical potentials are. The structures, the spins and the orbitals that decide which states count are VASP's. So are r²SCAN's own gap and band edges above.", "At the level (+1/0) the hole is localised on and around one Rh (one with 1 Cl and 5 F neighbours). Its energy is taken from the orbital that it empties, in the distorted cell with that orbital filled, since r²SCAN would spread it out, and moves with the valence-band top from r²SCAN to HSE06. In our tests holes that spread this far over their neighbours came out 0.2 to 0.3 eV too deep in a cell of the usual size.", "At a charge of 0, it has 2 Rh at 2.21 Å and 2 F at 2.65 Å, where F had 2 Rh at 1.98 Å and 2 F at 2.83 Å, and lies 0.3 Å off the site. At a charge of +1 the defect has the localised hole. 26% of its orbital is on one Rh, with 32% in all on two more Rh and 15% on one Cl, up to 7.1 Å away. The first Rh's 5 bonds to F, of 2.00 Å, shorten by 0.01 Å, and its bond to Cl, of 2.21 Å, shortens by 0.03 Å.", "These further numbers aren't settled. The distortion that traps the hole costs 0.11 eV, so that its light would peak at 2.95 eV.", "At a charge of +1 the hole is no deeper than so loose a carrier can come out too deep, so it may not be localised at all. The level (+1/0) lies so near the valence-band top that the charge +1 may not be stable. An electron that might trap itself beside it wasn't sought. Only the nearest neighbours are listed, so longer bonds may be left out. In such a compound of Rh, HSE06's gap may be too wide as well as too narrow, and the levels' depths err with it. The edges' error also passes into the formation energies of charged states, and of those with a shallow or localised carrier."]}, "run_times": {"this_property": ["Our DFT code, r²SCAN single point, 4 runs: from 7 s (8 atoms, 100 k-points) to 79 s (64 atoms, 1 k-point) on 4 vCPUs, summing to 2.5 min.", "Our DFT code, HSE06 single point with band energies (8 atoms, 196 k-points, bands at 3 k-points): 42 s on 16 vCPUs (AMD EPYC).", "Our DFT code, r²SCAN single point with band energies, 2 runs (8 atoms, 6×6×6 k-mesh): 7 s (bands at 4 k-points) and 28 s (bands at 18 k-points) on 4 vCPUs.", "Our DFT code, r²SCAN DFPT Γ-point phonons, permittivity and Born charges with their ground state (8 atoms, 196 k-points, further k-points of its own for the field's response): 19 s on 16 vCPUs (AMD EPYC).", "pydefect, finite-size charge corrections, 15 runs: 2 to 4 s each on 4 vCPUs, summing to 32 s.", "Its runs, timed or not, include those on the perfect crystal, and any on an element, but not those behind its hull of competing phases."]}}